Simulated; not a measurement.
{"formula": "Na2ScInSe4", "space_group": "P2/m", "property": "Bader charges", "method": {"name": "r²SCAN, with Bader's analysis of the density", "program": "our DFT code", "known_error": "In our tests on over 100 crystals, our DFT code's and VASP's mean charges of an element differed by 0.01 e in the median, and by about 0.3 e at most, in perchlorates, where our DFT code's match a calculation with all the electrons."}, "notes": ["Sites are numbered by element in the order of the structure's list, and are given only where an element's atoms differ by 0.05 e or more.", "A Bader charge is not an oxidation state: in a salt it's usually smaller, and in an alloy it also counts how the atoms share the space.", "Our own script averages the atoms' charges, and gives any maximum of the density on a bond between two like atoms of a non-metal or metalloid to those atoms."], "structure": {"cell": {"a": 6.898, "b": 3.955, "c": 7.301, "beta": 108.6}, "sites": [["Na", "1a", 0, 0, 0], ["Na", "1e", 0.5, 0.5, 0], ["Sc", "1f", 0, 0.5, 0.5], ["In", "1g", 0.5, 0, 0.5], ["Se", "2m", 0.234, 0, 0.7219], ["Se", "2n", 0.2583, 0.5, 0.2795]], "relaxed_in": "r²SCAN", "starting_structure": "a calculated one from the Alexandria database"}, "values": {"mean_charges_e": {"Na": 0.86, "Sc": 1.84, "In": 1.29, "Se": -1.21}, "charges_of_unlike_sites_e": {"Se1": -1.27, "Se2": -1.15}, "mean_basin_volumes_Å3": {"Na": 9.6, "Sc": 10.9, "In": 16.5, "Se": 35.5}}, "ground_state": {"method": "r²SCAN", "program": "our DFT code", "energy_above_hull_meV_per_atom": 17, "magnetic_order": "none"}, "notes_on_the_results": {"notes": ["The remaining notes are on the crystal's structure and ground state.", "At its size, the gap in r²SCAN is typically 20 to 40% too narrow, by our tests, and can be under half the real one."]}, "run_times": {"this_property": ["Our DFT code, r²SCAN single point with Bader charges (8 atoms, 200 k-points): 24 s on 4 vCPUs (Intel Xeon)."]}}